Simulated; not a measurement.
{"formula": "MgCuSn", "space_group": "P6_3mc", "property": "Bader charges", "method": {"name": "r²SCAN, with Bader's analysis of the density", "program": "our DFT code", "known_error": "In our tests on over 100 crystals, our DFT code's and VASP's mean charges of an element differed by 0.01 e in the median, and by about 0.3 e at most, in perchlorates, where our DFT code's match a calculation with all the electrons."}, "notes": ["A Bader charge is not an oxidation state: in a salt it's usually smaller, and in an alloy it also counts how the atoms share the space.", "Our own script averages the atoms' charges, and gives any maximum of the density on a bond between two like atoms of a non-metal or metalloid to those atoms.", "Electrons between the atoms, as in an electride, count as an atom's unless the density has a maximum there.", "The values leave out spin–orbit coupling."], "structure": {"cell": {"a": 4.342, "c": 7.138}, "sites": [["Mg", "2a", 0, 0, 0], ["Cu", "2b", "1/3", "2/3", 0.1395], ["Sn", "2b", "1/3", "2/3", 0.7621]], "relaxed_in": "r²SCAN", "starting_structure": "a calculated one from the Open Quantum Materials Database"}, "values": {"mean_charges_e": {"Mg": 1.58, "Cu": -0.81, "Sn": -0.77}, "mean_basin_volumes_Å3": {"Mg": 6.7, "Cu": 20.4, "Sn": 31.2}}, "ground_state": {"method": "r²SCAN", "program": "our DFT code", "energy_above_hull_meV_per_atom": 94, "magnetic_order": "none"}, "notes_on_the_results": {"notes": ["The remaining notes are on the crystal's structure and ground state.", "The crystal lies 94 meV per atom above another structure of this formula, one from the Materials Project in space group F-43m."]}, "run_times": {"this_property": ["Our DFT code, r²SCAN single point with Bader charges (6 atoms, 1,008 k-points): 28 s on 4 vCPUs (Intel Xeon)."]}}